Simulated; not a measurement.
{"formula": "Rb3Ca2Cl2F5", "space_group": "I4/mmm", "property": "Bader charges", "method": {"name": "r²SCAN, with Bader's analysis of the density", "program": "our DFT code", "known_error": "In our tests on over 100 crystals, our DFT code's and VASP's mean charges of an element differed by 0.01 e in the median, and by about 0.3 e at most, in perchlorates, where our DFT code's match a calculation with all the electrons."}, "notes": ["A Bader charge is not an oxidation state: in a salt it's usually smaller, and in an alloy it also counts how the atoms share the space.", "Our own script averages the atoms' charges, and gives any maximum of the density on a bond between two like atoms of a non-metal or metalloid to those atoms.", "The remaining notes are on the crystal's structure and ground state.", "The gap of a halide in r²SCAN is typically 25 to 35% too narrow, by our tests."], "structure": {"cell": {"a": 4.509, "c": 25.403}, "sites": [["Rb", "2a", 0, 0, 0], ["Rb", "4e", 0, 0, 0.1738], ["Ca", "4e", 0, 0, 0.4133], ["Cl", "4e", 0, 0, 0.3048], ["F", "2b", 0, 0, 0.5], ["F", "8g", 0, 0.5, 0.0855]], "relaxed_in": "r²SCAN", "starting_structure": "a calculated one from the Alexandria database"}, "values": {"mean_charges_e": {"Rb": 0.88, "Ca": 1.65, "Cl": -0.83, "F": -0.86}, "mean_basin_volumes_Å3": {"Rb": 26.2, "Ca": 11.7, "Cl": 35.3, "F": 17.1}}, "ground_state": {"method": "r²SCAN", "program": "our DFT code", "energy_above_hull_meV_per_atom": 34, "magnetic_order": "none"}, "run_times": {"this_property": ["Our DFT code, r²SCAN single point with Bader charges (12 atoms, 144 k-points): 13 s on 4 vCPUs (Intel Xeon)."]}}